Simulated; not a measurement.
{"formula": "Ni2Pd2Pt", "space_group": "Immm", "property": "orbital make-up of the electronic states", "method": {"name": "r²SCAN, with Löwdin's projections of the states", "program": "our DFT code", "known_error": "In our tests on 61 crystals, our DFT code and VASP agreed within 0.05 eV on a centre and 1 point on a share nine times in ten, but another choice of orbitals often changes a share by 10 to 60% of itself, and typically moves a centre by 0.1 eV, or by 0.3 for an early metal's d and 0.7 for a metal's p."}, "notes": ["Our DFT code projects the states on free atoms' orbitals, made orthogonal by Löwdin's method, and our own script averages over energy, so counts and shares are approximate.", "A shell's centre is the mean energy of the middle 80% of its filled states, over all its element's atoms, and its marks are the means around their 10% and 90% points. Its count includes its share of the bonds, so a formally empty shell has one too.", "Energies are from the Fermi level, and states are counted down to −12 eV. A shell may have gaps between its marks, so its centre is a mean and needn't be a level. Weight in a distant band can pull a mark far out, and the centre too.", "Densities of states are of both spins, and are converged to about 5%, except beside narrow peaks and in dips. Those at the Fermi level are averaged over about 0.1 eV, so beside a steep edge they take in its tail.", "The rest of the states lies in shells that aren't named, such as most elements' outer s, or in no orbital, as between the atoms. Most metals' empty p shells aren't projected on, so their neighbours' counts and shares take in part of that weight.", "These states are calculated without spin–orbit coupling, which would split Pt 5d.", "The remaining notes are on the crystal's structure and ground state.", "r²SCAN can give a metal moments that are too large, or that the real one lacks, and can choose the wrong order."], "values": {"filled_shells": {"Ni 3d": {"electrons_per_atom": 8.7, "centre_eV": -2.0, "lower_mark_eV": -4.2, "upper_mark_eV": -0.5}, "Pd 4d": {"electrons_per_atom": 9.3, "centre_eV": -2.99, "lower_mark_eV": -5.1, "upper_mark_eV": -0.9}, "Pt 5d": {"electrons_per_atom": 9.0, "centre_eV": -3.71, "lower_mark_eV": -5.8, "upper_mark_eV": -1.0}}, "states_at_the_fermi_level_per_eV_per_atom": 1.07, "mean_states_per_eV_per_atom_in_ranges_from_the_fermi_level": {"−1.5 to 0 eV": 1.71, "−0.3 to 0 eV": 1.11, "0 to 0.3 eV": 0.98, "0 to 1.5 eV": 0.59}, "shares_at_the_fermi_level_percent": {"Ni 3d": 55, "Pd 4d": 28, "Pt 5d": 10, "the rest": 8}, "states_at_the_fermi_level_per_eV_per_atom_of_its_element": {"Ni 3d": 1.45, "Pd 4d": 0.74, "Pt 5d": 0.52}}, "structure": {"cell": {"a": 2.721, "b": 3.604, "c": 13.711}, "sites": [["Ni", "4i", 0, 0, 0.4032], ["Pd", "4i", 0, 0, 0.1949], ["Pt", "2a", 0, 0, 0]], "relaxed_in": "r²SCAN", "starting_structure": "a calculated one from the Alexandria database"}, "ground_state": {"method": "r²SCAN", "program": "our DFT code", "energy_above_hull_meV_per_atom": 28, "magnetic_order": "ferromagnetic"}, "notes_on_the_results": {"notes": ["Within 1.5 eV of the Fermi level the density of states, per eV and atom and averaged over about 0.1 eV, is highest (2.27) at −1.30 eV. Within 1.5 eV of the Fermi level it is lowest (0.25) at the upper end of that range."]}, "run_times": {"this_property": ["Our DFT code, r²SCAN single point with density of states (5 atoms, 13×13×13 k-mesh, 24×24×24 k-mesh for the density of states, spin-polarised): 1.8 min on 16 vCPUs (AMD EPYC)."]}}